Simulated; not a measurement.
{"material": "amorphous SiO₂/largely crystalline HfO₂ with an oxide layer of 75% Pr and 25% Ba", "family": "dipole layers between amorphous silica and largely crystalline hafnia", "design": {"dopant": "Ba", "codopant": "Pr", "share": 75}, "added_cations_1e14_per_cm2": {"Ba": 1.81, "Pr": 5.44}, "method": "Learned potentials made this structure. NEP89 quenched the two films, and PET-MAD relaxed them, and then, with every mass set to 25 u, melted the middle of the stack at 5000 K, held it at 3200 K for 4.5 ps, cooled it to 1400 K in 9 ps and then to 100 K, and relaxed it. r²SCAN in our DFT code at 500 eV (PAW, Γ point, dipole correction) then relaxed it for up to 12 steps, towards 0.12 eV/Å. Atoms tagged 0 stayed where the potentials put them, and those tagged 2 moved as one body. The undoped stacks' and crystalline oxides' values were calculated beforehand in our DFT code, with the same PAW files. A threshold shift is the vacuum step of a blank, which is the same stack with a layer of HfO₂, less this stack's. The learned potential is poor for open 4f shells, so it melted La in place of Pr, and only the DFT relaxation tells the two apart. There Pr is trivalent, with its 4f electrons held in the core, so their levels are left out of the gap.", "check_against_measurements": "This method missed its check: for six elements, differences between mean shifts were 0.32 V off, where 0.25 was allowed and predicting no change gives 0.44. That supports a large change's direction, and not its size. The other quantities are unchecked. No measured shift was compared for Ba. No measured shift was compared for Pr.", "limits": "There is no silicon channel, gate metal or fixed charge, and the layer was put at the interface by hand. The potentials have no explicit long-range electrostatics. PET-MAD's energies favour large dipoles more than r²SCAN's do, so it probably exaggerates differences between layers. The slab's free faces can set its gap. The melt's height is fixed by an assumed volume for each oxide, which the added thickness mostly repeats.", "note": "This is one small glass. Its step scatters from glass to glass by 0.6 to 1.2 V, depending on the layer, so only the mean of many is a prediction. A state's shares are as our DFT code divides it among the atoms, and another division would give other shares.", "caution": "Some of these results are doubtful; see the notes after them.", "zero_of_the_shifts": "The blank only adds HfO₂ to HfO₂, which should shift nothing, yet its vacuum step lies 0.26 ± 0.05 V from that of the stack with no layer, for an unknown cause. So the zero of these shifts is unsure by about that much, and those from the blank were mostly more negative than the measured ones.", "threshold_shift_of_all_cells_V": {"mean": -0.905, "standard_error": 0.081, "cells": 128, "mean_from_the_stack_with_no_layer": -0.641}, "r2SCAN": {"vacuum_step_hafnia_less_silica_eV": -0.938, "slab_gap_eV": 4.065, "highest_filled_state_shares": {"O": 0.95, "Si": 0.0, "Hf": 0.03, "Ba": 0.0, "Pr": 0.01}, "lowest_empty_state_shares": {"O": 0.48, "Si": 0.0, "Hf": 0.24, "Ba": 0.01, "Pr": 0.26}, "threshold_shift_V": -0.702, "largest_force_left_eV_per_angstrom": 0.368, "dopants": {"Ba": {"effective_coordination_number": 5.84, "oxygen_bond_angstrom": 2.747, "share_of_its_oxygens_on_Si": 0.36, "share_of_its_oxygens_on_Hf": 0.57}, "Pr": {"effective_coordination_number": 5.28, "oxygen_bond_angstrom": 2.418, "share_of_its_oxygens_on_Si": 0.27, "share_of_its_oxygens_on_Hf": 0.65}}, "Si_O_Si_bridges": 44, "oxygens_on_one_Si": 8, "O_O_bonds": 0}, "HSE06_on_that_structure": {"vacuum_step_hafnia_less_silica_eV": -1.049, "slab_gap_eV": 5.096}, "structure_from_the_learned_potentials": {"cell_angstrom": [10.5, 10.5, 30.0], "elements": "O O Si O Si O Si O O O O Si O Si O O Si O O O O O O Si O O O O Si O O O Si Si Si O O Si O O Si O Si O O Si Si O O Si O Si Si O Si Si O O O O O O O O O O O Si O O Si Si O O Hf Hf O O O Hf Hf O O O O Hf Hf O Hf O Hf Hf O O O O O O O Hf Hf O O O O O O O O O Hf Hf O O O Hf Hf O O Hf O Hf O O O O Hf O Hf Hf O Hf Hf O O O O O Hf O Hf O O O Ba Pr O Pr O Pr O O Pr O O O Ba O Pr O Pr O O", "tags": "0000110011101101010100000011000010000101101100111010111101000110010010101112212211121221222121112122111121111221121212222122211122211222121212211111111111111111111", "positions_angstrom": [[2.664, 7.051, 7.71], [5.564, 3.476, 8.182], [6.219, 0.589, 7.211], [2.446, 10.055, 9.121], [4.457, 4.2, 12.174], [8.216, 9.747, 10.284], [6.163, 3.412, 6.681], [1.375, 8.033, 5.677], [9.529, 10.4, 12.596], [6.492, 5.548, 10.221], [0.262, 10.301, 10.298], [8.824, 4.387, 7.499], [8.921, 4.7, 10.988], [4.51, 9.944, 14.225], [7.292, 1.156, 8.324], [0.766, 5.576, 10.834], [5.41, 6.345, 6.188], [4.19, 7.028, 10.086], [6.736, 7.254, 5.878], [8.91, 1.59, 10.545], [0.376, 8.959, 7.929], [8.032, 5.595, 8.179], [9.531, 3.603, 8.739], [0.558, 3.048, 8.761], [3.46, 4.846, 8.76], [6.916, 9.828, 6.477], [3.158, 4.269, 13.108], [4.79, 0.648, 13.11], [0.179, 8.973, 6.33], [4.008, 6.889, 5.493], [3.392, 2.081, 8.782], [5.607, 4.732, 5.864], [0.017, 4.213, 11.266], [7.649, 8.38, 6.669], [3.836, 6.4, 8.637], [9.908, 4.815, 6.358], [5.872, 1.86, 6.214], [9.375, 0.116, 11.044], [5.21, 6.528, 7.786], [1.287, 7.944, 10.156], [7.811, 4.797, 9.763], [7.77, 8.082, 8.279], [5.561, 6.657, 10.881], [9.211, 7.342, 10.422], [9.162, 8.438, 6.031], [3.307, 0.58, 8.159], [7.929, 8.222, 9.902], [0.018, 3.715, 12.782], [7.258, 3.302, 9.774], [0.934, 4.253, 6.253], [5.626, 3.228, 12.811], [4.21, 3.451, 9.045], [7.422, 1.721, 9.898], [6.399, 1.288, 11.122], [1.064, 9.305, 9.34], [6.063, 1.599, 12.721], [0.987, 2.714, 5.631], [4.363, 3.587, 10.671], [1.383, 4.032, 7.782], [1.86, 5.415, 5.62], [4.829, 0.07, 7.907], [0.827, 3.1, 10.344], [7.242, 1.562, 13.832], [2.594, 0.757, 6.704], [7.766, 3.491, 6.699], [6.365, 0.758, 17.471], [0.278, 0.039, 5.824], [2.464, 6.873, 6.09], [6.582, 7.917, 10.841], [0.528, 1.597, 8.013], [0.236, 7.096, 11.05], [1.073, 1.298, 6.483], [2.564, 6.721, 20.231], [7.691, 2.13, 19.888], [0.988, 5.306, 20.35], [2.489, 8.761, 24.086], [1.019, 8.764, 22.692], [1.305, 2.078, 19.186], [8.989, 8.772, 22.485], [2.491, 1.759, 24.085], [9.239, 8.539, 20.186], [10.041, 10.453, 20.727], [4.558, 8.678, 18.782], [1.343, 0.013, 24.506], [10.08, 3.696, 20.751], [2.49, 5.257, 24.083], [10.407, 3.511, 22.97], [0.422, 3.918, 15.856], [7.744, 5.263, 24.07], [3.788, 7.01, 24.456], [5.153, 7.012, 22.98], [2.953, 1.755, 20.357], [3.787, 0.01, 24.461], [7.923, 6.878, 20.063], [5.476, 3.4, 16.351], [3.251, 8.975, 13.869], [8.99, 1.762, 22.488], [3.457, 4.533, 18.417], [1.022, 5.26, 22.687], [5.151, 0.012, 22.983], [4.102, 5.206, 20.239], [5.077, 7.051, 20.862], [4.993, 10.479, 20.878], [2.634, 2.254, 16.598], [3.736, 8.766, 22.5], [8.74, 8.926, 15.425], [10.424, 6.959, 20.9], [5.165, 6.54, 15.539], [4.344, 1.643, 18.916], [6.265, 8.763, 22.687], [5.154, 3.511, 22.98], [4.62, 1.694, 16.876], [2.483, 3.88, 20.685], [6.267, 1.76, 22.693], [0.518, 5.175, 18.443], [10.408, 7.012, 22.969], [3.501, 8.664, 20.422], [9.04, 7.015, 24.438], [6.597, 0.01, 24.505], [7.742, 8.763, 24.072], [8.993, 5.264, 22.485], [6.302, 7.676, 19.112], [1.343, 3.512, 24.507], [9.038, 0.014, 24.448], [3.739, 1.758, 22.499], [2.394, 10.304, 20.194], [1.743, 3.907, 17.341], [2.899, 5.076, 16.071], [7.745, 1.761, 24.076], [10.405, 0.014, 22.973], [3.787, 3.507, 24.456], [6.334, 0.699, 19.488], [9.767, 1.717, 19.82], [6.267, 5.263, 22.686], [6.598, 3.515, 24.501], [1.346, 7.009, 24.501], [5.334, 3.733, 20.876], [9.038, 3.513, 24.441], [4.772, 5.132, 16.918], [3.739, 5.258, 22.5], [6.958, 7.707, 15.411], [1.021, 1.763, 22.691], [6.599, 7.014, 24.5], [9.495, 1.126, 17.982], [1.285, 10.368, 17.578], [2.933, 6.617, 14.269], [8.182, 6.209, 15.079], [0.358, 9.215, 14.016], [5.693, 5.665, 18.734], [9.899, 6.784, 16.762], [4.142, 0.267, 15.597], [0.215, 0.802, 15.173], [8.372, 0.622, 15.854], [1.126, 7.536, 15.564], [5.032, 5.835, 12.225], [7.153, 7.674, 17.338], [8.07, 4.176, 13.649], [0.383, 7.407, 12.606], [7.615, 4.588, 20.545], [10.097, 8.412, 18.446], [1.437, 2.627, 14.329], [7.372, 9.456, 19.659], [5.902, 9.135, 14.448]]}, "structure_after_r2SCAN": {"cell_angstrom": [10.5, 10.5, 30.0], "elements": "O O Si O Si O Si O O O O Si O Si O O Si O O O O O O Si O O O O Si O O O Si Si Si O O Si O O Si O Si O O Si Si O O Si O Si Si O Si Si O O O O O O O O O O O Si O O Si Si O O Hf Hf O O O Hf Hf O O O O Hf Hf O Hf O Hf Hf O O O O O O O Hf Hf O O O O O O O O O Hf Hf O O O Hf Hf O O Hf O Hf O O O O Hf O Hf Hf O Hf Hf O O O O O Hf O Hf O O O Ba Pr O Pr O Pr O O Pr O O O Ba O Pr O Pr O O", "tags": "0000110011101101010100000011000010000101101100111010111101000110010010101112212211121221222121112122111121111221121212222122211122211222121212211111111111111111111", "positions_angstrom": [[2.664, 7.051, 7.71], [5.564, 3.476, 8.182], [6.219, 0.589, 7.211], [2.446, 10.055, 9.121], [4.54, 4.288, 12.106], [8.234, 9.784, 10.214], [6.163, 3.412, 6.681], [1.375, 8.033, 5.677], [9.383, 10.582, 12.559], [6.418, 5.57, 10.135], [0.3, 10.157, 10.432], [8.824, 4.387, 7.499], [8.862, 4.764, 10.963], [4.512, 10.15, 13.933], [7.292, 1.156, 8.324], [0.724, 5.527, 10.666], [5.41, 6.345, 6.188], [4.201, 7.108, 10.043], [6.736, 7.254, 5.878], [9.008, 1.606, 10.367], [0.376, 8.959, 7.929], [8.032, 5.595, 8.179], [9.531, 3.603, 8.739], [0.558, 3.048, 8.761], [3.46, 4.846, 8.76], [6.916, 9.828, 6.477], [3.2, 4.337, 12.966], [4.721, 0.984, 12.954], [0.179, 8.973, 6.33], [4.008, 6.889, 5.493], [3.392, 2.081, 8.782], [5.607, 4.732, 5.864], [-0.06, 4.221, 11.194], [7.649, 8.38, 6.669], [3.836, 6.4, 8.637], [9.908, 4.815, 6.358], [5.872, 1.86, 6.214], [9.36, 0.158, 10.998], [5.21, 6.528, 7.786], [1.374, 7.868, 10.048], [7.764, 4.834, 9.745], [7.77, 8.082, 8.279], [5.576, 6.726, 10.824], [9.28, 7.409, 10.432], [9.162, 8.438, 6.031], [3.307, 0.58, 8.159], [7.983, 8.248, 9.887], [-0.053, 3.794, 12.717], [7.265, 3.329, 9.727], [0.934, 4.253, 6.253], [5.787, 3.417, 12.714], [4.21, 3.451, 9.045], [7.477, 1.762, 9.852], [6.523, 1.341, 11.118], [1.087, 9.27, 9.338], [6.12, 1.769, 12.657], [0.987, 2.714, 5.631], [4.401, 3.581, 10.652], [1.383, 4.032, 7.782], [1.86, 5.415, 5.62], [4.829, 0.07, 7.907], [0.811, 3.075, 10.345], [7.202, 1.668, 13.852], [2.594, 0.757, 6.704], [7.766, 3.491, 6.699], [6.631, 1.231, 17.022], [0.278, 0.039, 5.824], [2.464, 6.873, 6.09], [6.649, 7.931, 10.828], [0.528, 1.597, 8.013], [0.319, 7.058, 10.97], [1.073, 1.298, 6.483], [2.694, 7.27, 19.695], [7.9, 2.73, 19.356], [1.121, 5.857, 19.856], [2.624, 9.345, 23.569], [1.154, 9.348, 22.176], [1.523, 2.646, 18.634], [9.125, 9.356, 21.969], [2.626, 2.343, 23.569], [9.334, 9.098, 19.658], [10.184, 10.998, 20.223], [4.618, 9.283, 18.32], [1.479, 0.597, 23.99], [10.207, 4.268, 20.23], [2.626, 5.841, 23.567], [10.542, 4.095, 22.454], [0.512, 4.094, 15.599], [7.879, 5.847, 23.553], [3.924, 7.594, 23.939], [5.288, 7.596, 22.464], [3.218, 2.288, 19.85], [3.922, 0.594, 23.944], [8.068, 7.398, 19.367], [5.664, 3.787, 15.841], [3.213, 9.271, 13.512], [9.125, 2.346, 21.971], [3.646, 4.896, 17.999], [1.157, 5.844, 22.17], [5.286, 0.596, 22.466], [4.238, 5.744, 19.732], [5.2, 7.642, 20.351], [5.122, 11.162, 20.386], [2.888, 2.616, 16.13], [3.871, 9.35, 21.983], [8.93, 8.962, 14.899], [10.544, 7.536, 20.378], [5.187, 6.898, 15.094], [4.578, 2.137, 18.356], [6.401, 9.347, 22.17], [5.29, 4.095, 22.463], [4.869, 2.023, 16.341], [2.614, 4.44, 20.219], [6.403, 2.344, 22.177], [0.714, 5.672, 17.951], [10.544, 7.596, 22.452], [3.577, 9.18, 19.938], [9.176, 7.599, 23.922], [6.733, 0.594, 23.988], [7.878, 9.347, 23.555], [9.129, 5.848, 21.968], [6.366, 8.255, 18.57], [1.478, 4.096, 23.99], [9.174, 0.598, 23.932], [3.875, 2.342, 21.983], [2.551, 10.894, 19.75], [1.876, 4.196, 17.015], [2.995, 5.402, 15.696], [7.88, 2.345, 23.559], [10.54, 0.598, 22.456], [3.923, 4.091, 23.939], [6.527, 1.293, 19.014], [9.962, 2.239, 19.281], [6.403, 5.847, 22.169], [6.734, 4.099, 23.984], [1.481, 7.593, 23.985], [5.489, 4.281, 20.36], [9.173, 4.097, 23.924], [4.883, 5.474, 16.452], [3.875, 5.842, 21.983], [7.002, 7.994, 14.965], [1.157, 2.347, 22.174], [6.735, 7.598, 23.983], [9.676, 1.528, 17.531], [1.632, 10.697, 17.101], [2.939, 6.839, 13.924], [8.11, 6.352, 15.182], [0.592, 9.436, 13.601], [5.785, 6.254, 18.189], [10.024, 7.2, 16.388], [4.267, 0.353, 15.394], [0.457, 0.899, 14.872], [8.587, 0.638, 15.571], [1.299, 7.917, 15.248], [5.029, 5.934, 12.162], [7.021, 8.602, 16.76], [8.15, 4.242, 13.923], [0.631, 7.345, 12.509], [7.792, 5.144, 20.042], [10.153, 9.002, 17.905], [1.577, 2.822, 14.074], [7.461, 9.989, 19.228], [5.899, 9.317, 13.894]]}, "notes_on_the_results": {"known_limit": "Where our DFT code holds a lanthanide's 4f shell in the core, it uses pslibrary's PAW files with an added f projector. That projector was set by agreement with VASP, so a repeat in VASP isn't wholly independent. "}, "run_times": ["melt and quench of 2 cells with the learned potential PET-MAD, 64 runs (163 atoms): 4,009 to 5,451 s each on 4 vCPUs (AMD EPYC).", "r²SCAN relaxation in our DFT code, 128 runs (163 atoms): 138 to 1,197 s each on 16 vCPUs (AMD EPYC, Intel Xeon).", "HSE06 single point in our DFT code, 4 runs (163 atoms): 580 to 788 s each on 16 vCPUs (AMD EPYC)."]}